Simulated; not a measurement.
{"formula": "SrYSi4N7", "space_group": "P6_3mc", "property": "electronic permittivity and Born charges", "method": {"name": "HSE06 perturbation theory, with the ions held, on the structure from r²SCAN", "program": "dft", "known_error": "In our tests of HSE06 on 19 crystals without moments, the electronic permittivity was typically 2% from the measured one, and at worst 35% too low."}, "notes": ["Those differ slightly, which adds to the error of any difference between the runs, and can by itself fail a check.", "The indices and the reflectance, at normal incidence, hold well below the gap and above the vibrations, and the polarisability is by Clausius and Mossotti's relation. A single permittivity is a mean over directions, and the single index and the reflectance follow from the mean electronic permittivity. The principal indices are listed lowest first, and the birefringence is their spread.", "Tensors have x along a and y in the plane of a and b, and a Born tensor is that of the atom at its site's listed position, with a row for each direction of the field. An element's sites are numbered in the structure's order.", "The remaining notes are on the crystal's structure and ground state.", "The gap in r²SCAN is typically 20 to 30% too narrow, by our tests."], "caution": "Some of these results are doubtful; see the notes after them.", "structure": {"cell": {"a": 6.017, "c": 9.812}, "sites": [["Sr", "2b", "1/3", "2/3", 0], ["Y", "2b", "1/3", "2/3", 0.3696], ["Si", "2a", 0, 0, 0.4463], ["Si", "6c", 0.1738, 0.8262, 0.6791], ["N", "2a", 0, 0, 0.2556], ["N", "6c", 0.1527, 0.8473, 0.5065], ["N", "6c", 0.4882, 0.5118, 0.7309]], "relaxed_in": "r²SCAN", "starting_structure": "a calculated one from the Materials Project"}, "values": {"electronic_permittivity": 4.56, "refractive_index": 2.13, "principal_refractive_indices": [2.134, 2.134, 2.135], "birefringence": 0.001, "reflectance_below_the_gap": 0.131, "electronic_polarisability_Å3_per_formula_unit": 19.9, "electronic_permittivity_tensor": [[4.56, 0, 0], [0, 4.56, 0], [0, 0, 4.56]], "born_charges_e": [{"site": "Sr", "mean": 2.57, "tensor": [[2.59, 0, 0], [0, 2.59, 0], [0, 0, 2.54]]}, {"site": "Y", "mean": 3.92, "tensor": [[3.84, 0, 0], [0, 3.84, 0], [0, 0, 4.09]]}, {"site": "Si1", "mean": 3.27, "tensor": [[3.15, 0, 0], [0, 3.15, 0], [0, 0, 3.5]]}, {"site": "Si2", "mean": 3.18, "tensor": [[3.34, -0.13, 0.22], [-0.13, 3.19, -0.13], [0.25, -0.14, 3.0]]}, {"site": "N1", "mean": -2.63, "tensor": [[-2.51, 0, 0], [0, -2.51, 0], [0, 0, -2.88]]}, {"site": "N2", "mean": -2.79, "tensor": [[-2.9, 0.48, -0.17], [0.48, -2.34, 0.1], [-0.04, 0.02, -3.13]]}, {"site": "N3", "mean": -2.76, "tensor": [[-2.9, -0.18, -0.4], [-0.18, -3.11, 0.23], [-0.38, 0.22, -2.28]]}]}, "ground_state": {"method": "r²SCAN", "program": "dft", "energy_above_hull_meV_per_atom": 0, "magnetic_order": "none"}, "notes_on_the_results": {"notes": ["The field's k-mesh was a little too coarse. So HSE06's response is corrected by two thirds of the change that r²SCAN shows from that mesh to a converged one, since HSE06's electronic permittivity changed by about that share in our tests. Uncorrected, the mean electronic permittivity is 4.54.", "The structure's stability wasn't tested in HSE06. In r²SCAN a vibration at Γ is imaginary, at 56i cm⁻¹."]}, "run_times": {"this_property": ["HSE06 single point (26 atoms, 18 k-points): 19 s on 16 vCPUs (AMD EPYC).", "HSE06 DFPT permittivity and Born charges with their ground state (26 atoms, 18 k-points): 5.2 min on 16 vCPUs (AMD EPYC).", "r²SCAN DFPT permittivity and Born charges with their ground state (26 atoms, 18 k-points): 32 s on 16 vCPUs (AMD EPYC).", "r²SCAN DFPT permittivity and Born charges with their ground state (26 atoms, 48 k-points, 48-point k-mesh for the density and further k-points of its own for the field's response): 23 s on 16 vCPUs (AMD EPYC).", "Together these used 1.7 vCPU-hours."]}}